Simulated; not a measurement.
{"formula": "Pb2ZrTiO6", "space_group": "P4mm", "property": "surface energy and band edges", "of": {"face": "(1 1 1)", "terminations": ["O (out of 4 O), with 2 O at 1.52 Å beneath it as cut", "3 O (out of 4 O), with 2 Pb at 1.09 Å beneath it as cut"]}, "method": {"name": "r²SCAN on a slab", "program": "dft"}, "notes": ["The cut isn't flat, but goes round some atoms.", "The cut breaks 12.8 Pb–O (2.52 to 2.86 Å), 4.3 Ti–O (1.97 Å) and 2.1 Zr–O (2.35 Å) bonds per nm², besides 4.3 Pb–O (2.90 Å) contacts, for the two new faces together.", "The slab's two sides differ, so its energy and stress are their means, and any pair of numbers is in the order of the terminations.", "The slab is bare and stoichiometric. A learned potential (PET-OMat) chose its cut.", "The values leave out spin–orbit coupling.", "The remaining notes are on the crystal's structure and ground state.", "The gap in r²SCAN is typically 20 to 30% too narrow, by our tests.", "With spin–orbit coupling a gap in r²SCAN is usually too narrow, so it needn't be nearer the real one than the gap without."], "caution": "Some of these results are doubtful; see the notes after them.", "values": {"mean_surface_energy_J_per_m2": null, "ionisation_energy_eV": null, "electron_affinity_eV": null}, "structure": {"cell": {"a": 5.646, "c": 4.324}, "sites": [["Pb", "2c", 0.5, 0, 0], ["Zr", "1a", 0, 0, 0.4384], ["Ti", "1b", 0.5, 0.5, 0.4486], ["O", "1a", 0, 0, 0.8948], ["O", "1b", 0.5, 0.5, 0.8516], ["O", "4d", 0.2584, 0.2584, 0.3537]], "relaxed_in": "r²SCAN", "starting_structure": "a calculated one from the Materials Project", "slab": {"atoms": 120, "thickness_A": 17.6, "surface_cell": {"a": 7.99, "b": 11.77, "gamma": 90.0}}}, "ground_state": {"method": "r²SCAN", "program": "dft", "energy_above_hull_meV_per_atom": 21, "magnetic_order": "none"}, "notes_on_the_results": {"notes": ["As cut, the slab has an electric field inside, from a polar cut or from charge that passes between its sides, and it wasn't relaxed. Another termination of this face needn't have one. Such a field tilts a slab's levels, and makes its energy depend on its thickness. So its figures are unreliable, and none is given as a value."], "on_the_method": {"known_error": "None applies, since it gives no value."}}, "run_times": {"this_property": ["The learned potential PET-OMat, first guess at the structure, which DFT may not use (10 atoms): 10 s on 4 vCPUs (AMD EPYC).", "The learned potential PET-OMat, screening and relaxations of candidate slabs, 5 runs (at most 128 atoms): from 59 s (1 face) to 7.1 min (12 faces) on 16 vCPUs, summing to 16 min.", "r²SCAN single point, 14 runs: from 13 s (30 atoms, 15 k-points, cell with vacuum) to 5.2 min (120 atoms, 35 k-points, cell with vacuum) on 16 vCPUs (AMD EPYC), summing to 19 min.", "r²SCAN single point, 8 runs: from 10 s (10 atoms, 105 k-points) to 40 s (30 atoms, 15 k-points, cell with vacuum) on 4 vCPUs, summing to 3.1 min.", "r²SCAN relaxation in a fixed cell, 5 runs (cell with vacuum): from 22 s (30 atoms, 12 k-points, 7 steps) to 3.2 min (140 atoms, 4 k-points, 11 steps) on 16 vCPUs (AMD EPYC), summing to 7.2 min.", "r²SCAN relaxation in a fixed cell (30 atoms, 12 k-points, cell with vacuum, 8 steps): 44 s on 4 vCPUs (AMD EPYC 9R05).", "r²SCAN single point with band energies, 3 runs (cell with vacuum): from 49 s (50 atoms, 15 k-points, bands at 26 k-points) to 4.3 min (140 atoms, 6 k-points, bands at 17 k-points) on 16 vCPUs (AMD EPYC), summing to 6.1 min.", "r²SCAN single point with band energies, 2 runs (10 atoms, bands at 1 k-point): 7 s (54 k-points) and 8 s (64 k-points) on 4 vCPUs (AMD EPYC).", "HSE06 single point with band energies (10 atoms, 64 k-points, bands at 2 k-points): 11 s on 16 vCPUs (AMD EPYC).", "HSE06 single point, 2 runs (30 atoms, 6 k-points, cell with vacuum): 3.7 to 3.9 min each on 16 vCPUs (AMD EPYC).", "Together these used 15 vCPU-hours.", "These runs were for 6 cuts of its faces together."]}}